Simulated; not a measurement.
{"material": "amorphous SiO₂/largely crystalline HfO₂ with an oxide layer of 75% Nb and 25% Ba", "family": "dipole layers between amorphous silica and largely crystalline hafnia", "design": {"dopant": "Nb", "codopant": "Ba", "share": 25}, "added_cations_1e14_per_cm2": {"Ba": 1.81, "Nb": 5.44}, "method": "Learned potentials made this structure. NEP89 quenched the two films, and PET-MAD relaxed them, and then, with every mass set to 25 u, melted the middle of the stack at 5000 K, held it at 3200 K for 4.5 ps, cooled it to 1400 K in 9 ps and then to 100 K, and relaxed it. r²SCAN at 500 eV (PAW, Γ point, dipole correction) then relaxed it for up to 12 steps, towards 0.12 eV/Å. Atoms tagged 0 stayed where the potentials put them, and those tagged 2 moved as one body. The undoped stacks' and crystalline oxides' values were calculated beforehand in the DFT code, with the same PAW files. A threshold shift is the vacuum step of a blank, which is the same stack with a layer of HfO₂, less this stack's.", "check_against_measurements": "This method missed its check: for six elements, differences between mean shifts were 0.32 V off, where 0.25 was allowed and predicting no change gives 0.44. That supports a large change's direction, and not its size. The other quantities are unchecked. No measured shift was compared for Ba. No measured shift was compared for Nb.", "limits": "There is no silicon channel, gate metal or fixed charge, and the layer was put at the interface by hand. The potentials have no explicit long-range electrostatics. PET-MAD's energies favour large dipoles more than r²SCAN's do, so it probably exaggerates differences between layers. The slab's free faces can set its gap. The melt's height is fixed by an assumed volume for each oxide, which the added thickness mostly repeats.", "note": "This is one small glass. Its step scatters from glass to glass by 0.6 to 1.2 V, depending on the layer, so only the mean of many is a prediction. A state's shares are as the DFT code divides it among the atoms, and another division would give other shares.", "zero_of_the_shifts": "The blank only adds HfO₂ to HfO₂, which should shift nothing, yet its vacuum step lies 0.26 ± 0.05 V from that of the stack with no layer, for an unknown cause. So the zero of these shifts is unsure by about that much, and those from the blank were mostly more negative than the measured ones.", "threshold_shift_of_all_cells_V": {"mean": -0.672, "standard_error": 0.066, "cells": 127, "mean_from_the_stack_with_no_layer": -0.406}, "r2SCAN": {"vacuum_step_hafnia_less_silica_eV": -0.904, "slab_gap_eV": 3.708, "highest_filled_state_shares": {"Si": 0.01, "O": 0.96, "Hf": 0.02, "Ba": 0.0, "Nb": 0.01}, "lowest_empty_state_shares": {"Si": 0.0, "O": 0.3, "Hf": 0.05, "Ba": 0.0, "Nb": 0.64}, "threshold_shift_V": -1.013, "largest_force_left_eV_per_angstrom": 0.831, "dopants": {"Ba": {"effective_coordination_number": 5.88, "oxygen_bond_angstrom": 2.676, "share_of_its_oxygens_on_Si": 0.17, "share_of_its_oxygens_on_Hf": 0.5}, "Nb": {"effective_coordination_number": 4.41, "oxygen_bond_angstrom": 1.898, "share_of_its_oxygens_on_Si": 0.23, "share_of_its_oxygens_on_Hf": 0.5}}, "Si_O_Si_bridges": 44, "oxygens_on_one_Si": 8, "O_O_bonds": 0}, "structure_from_the_learned_potentials": {"cell_angstrom": [10.5, 10.5, 30.0], "elements": "Si Si O O Si O Si O O O O O Si O O O Si O O O O Si O O Si O O O O O Si O O O O O O Si O O Si O O O Si O O O O O O Si O Si O O O Si O Si Si O Si Si Si Si Si O Si O Si O O O O Hf O Hf O O Hf O O Hf Hf Hf O Hf Hf O Hf O O O O O O O O Hf Hf O O O Hf Hf O Hf O O O O O Hf O O Hf Hf O O O Hf O O O O O Hf O O O Hf Hf O O O O Hf Hf Hf O O O O Ba Nb Nb O O O Ba O O O O O O O O O O O Nb Nb O Nb O O Nb", "tags": "1110110010101001010011110011100110001110111001110010000001111010000001102221222211111211211112222121222122122211211222111121112111222122112121211111111111111111111111111", "positions_angstrom": [[8.607, 8.641, 11.38], [1.564, 4.643, 12.678], [9.196, 7.826, 10.109], [8.092, 8.083, 7.843], [0.153, 2.658, 9.134], [10.411, 8.689, 15.26], [3.524, 4.917, 7.868], [3.116, 3.634, 6.924], [2.632, 8.478, 10.505], [4.098, 6.416, 5.377], [3.604, 4.356, 9.4], [0.769, 2.7, 5.947], [2.866, 7.481, 11.82], [2.774, 8.664, 6.346], [2.64, 6.227, 7.509], [7.582, 1.511, 9.829], [5.498, 5.743, 6.009], [0.344, 7.283, 17.279], [1.29, 6.825, 5.421], [4.812, 10.078, 5.941], [5.046, 9.306, 10.344], [7.143, 5.409, 10.12], [10.414, 4.673, 12.606], [3.001, 0.684, 10.779], [6.309, 0.128, 6.135], [5.06, 5.32, 7.515], [4.503, 7.327, 11.973], [7.046, 8.443, 11.755], [2.201, 5.972, 11.89], [6.863, 2.955, 7.578], [2.055, 2.389, 6.904], [5.081, 2.06, 9.139], [1.749, 4.747, 14.3], [10.346, 6.828, 7.762], [1.585, 2.335, 8.462], [8.13, 5.674, 8.856], [2.428, 8.317, 13.132], [8.854, 1.263, 10.777], [10.46, 2.668, 14.866], [6.619, 6.899, 5.953], [3.057, 1.907, 11.947], [10.42, 3.899, 10.158], [8.782, 10.294, 11.453], [3.594, 10.123, 8.376], [2.75, 7.057, 6.116], [8.2, 5.061, 11.321], [6.21, 6.732, 10.154], [10.194, 1.295, 9.874], [6.418, 1.572, 5.376], [9.166, 7.465, 5.521], [8.917, 2.518, 11.815], [3.431, 10.082, 6.769], [10.021, 4.987, 6.01], [7.791, 7.989, 6.235], [2.642, 0.963, 6.406], [6.151, 4.342, 5.401], [6.517, 0.387, 7.72], [5.671, 7.974, 11.046], [9.466, 8.247, 12.676], [3.512, 9.825, 9.999], [4.756, 3.369, 10.044], [9.66, 3.036, 7.931], [9.458, 4.036, 11.482], [9.029, 7.041, 8.682], [10.364, 6.546, 6.151], [6.956, 3.012, 5.945], [6.589, 1.735, 8.605], [8.534, 3.008, 5.548], [9.867, 3.431, 6.356], [4.385, 2.805, 11.509], [9.781, 7.417, 16.099], [7.341, 9.453, 5.682], [6.04, 7.401, 24.618], [8.432, 9.15, 22.611], [3.232, 0.4, 24.566], [5.58, 3.901, 19.296], [5.711, 2.151, 22.807], [9.849, 0.397, 23.096], [6.039, 0.401, 24.619], [3.182, 9.152, 22.609], [3.137, 9.158, 20.557], [9.872, 9.198, 19.071], [4.357, 2.133, 19.011], [2.932, 2.122, 20.447], [0.245, 7.235, 19.214], [7.183, 9.15, 24.196], [7.06, 7.468, 20.673], [8.225, 2.163, 20.492], [4.598, 7.401, 23.092], [4.308, 3.885, 20.941], [0.22, 0.634, 18.948], [9.511, 5.592, 19.081], [2.913, 7.301, 15.817], [5.711, 5.65, 22.806], [3.182, 2.152, 22.609], [0.79, 0.397, 24.622], [3.182, 5.654, 22.61], [6.982, 8.964, 18.745], [8.48, 3.902, 24.57], [8.148, 5.647, 20.537], [1.935, 5.648, 24.197], [6.039, 3.902, 24.62], [0.46, 9.149, 22.809], [4.304, 0.44, 20.974], [7.185, 5.65, 24.197], [1.935, 2.148, 24.196], [4.388, 7.329, 20.908], [7.184, 2.15, 24.197], [0.79, 3.899, 24.624], [3.23, 3.9, 24.565], [9.61, 0.544, 20.863], [5.905, 0.171, 17.157], [8.432, 2.152, 22.612], [6.648, 8.927, 16.45], [0.22, 0.429, 13.816], [3.232, 7.401, 24.568], [9.847, 7.398, 23.097], [4.599, 3.902, 23.092], [1.855, 0.132, 20.112], [2.587, 2.411, 15.892], [7.037, 3.866, 20.747], [2.955, 5.66, 20.5], [0.46, 5.648, 22.81], [6.9, 2.215, 18.836], [4.443, 9.134, 19.071], [9.546, 7.388, 20.96], [0.459, 2.149, 22.812], [5.611, 0.396, 19.113], [1.824, 3.901, 20.775], [3.11, 1.234, 13.374], [0.791, 7.398, 24.621], [1.936, 9.147, 24.196], [9.848, 3.898, 23.098], [1.506, 2.257, 18.973], [8.481, 7.401, 24.571], [8.481, 0.399, 24.569], [7.088, 0.358, 20.538], [8.301, 9.153, 20.416], [4.599, 0.402, 23.094], [0.402, 3.958, 19.254], [5.71, 9.151, 22.806], [1.856, 7.614, 20.426], [8.432, 5.653, 22.612], [9.592, 3.837, 20.946], [3.369, 5.006, 16.588], [3.274, 8.691, 14.815], [9.46, 9.623, 14.014], [0.397, 0.697, 16.933], [5.546, 7.414, 17.306], [8.777, 4.241, 16.458], [4.912, 1.406, 15.107], [7.832, 9.844, 14.85], [0.816, 4.245, 17.084], [6.739, 5.666, 19.035], [5.126, 9.01, 14.989], [7.423, 1.984, 15.6], [6.162, 4.154, 10.096], [4.29, 5.589, 18.985], [2.531, 10.198, 15.579], [1.583, 5.627, 19.024], [9.862, 6.172, 15.068], [8.283, 7.768, 16.534], [5.695, 7.357, 19.161], [7.57, 2.982, 17.012], [1.977, 3.193, 12.005], [0.043, 4.417, 15.467], [5.853, 3.795, 17.123], [9.422, 2.307, 18.782], [1.293, 1.27, 15.393]]}, "structure_after_r2SCAN": {"cell_angstrom": [10.5, 10.5, 30.0], "elements": "Si Si O O Si O Si O O O O O Si O O O Si O O O O Si O O Si O O O O O Si O O O O O O Si O O Si O O O Si O O O O O O Si O Si O O O Si O Si Si O Si Si Si Si Si O Si O Si O O O O Hf O Hf O O Hf O O Hf Hf Hf O Hf Hf O Hf O O O O O O O O Hf Hf O O O Hf Hf O Hf O O O O O Hf O O Hf Hf O O O Hf O O O O O Hf O O O Hf Hf O O O O Hf Hf Hf O O O O Ba Nb Nb O O O Ba O O O O O O O O O O O Nb Nb O Nb O O Nb", "tags": "1110110010101001010011110011100110001110111001110010000001111010000001102221222211111211211112222121222122122211211222111121112111222122112121211111111111111111111111111", "positions_angstrom": [[8.722, 8.679, 11.396], [1.697, 4.678, 12.601], [9.225, 7.846, 10.09], [8.092, 8.083, 7.843], [0.161, 2.678, 9.127], [11.033, 8.67, 15.109], [3.524, 4.917, 7.868], [3.116, 3.634, 6.924], [2.738, 8.511, 10.58], [4.098, 6.416, 5.377], [3.617, 4.371, 9.405], [0.769, 2.7, 5.947], [3.013, 7.492, 11.87], [2.774, 8.664, 6.346], [2.64, 6.227, 7.509], [7.559, 1.525, 9.86], [5.498, 5.743, 6.009], [1.023, 7.389, 17.207], [1.29, 6.825, 5.421], [4.812, 10.078, 5.941], [5.136, 9.339, 10.344], [7.193, 5.428, 10.146], [10.539, 4.695, 12.587], [3.076, 0.696, 10.78], [6.309, 0.128, 6.135], [5.06, 5.32, 7.515], [4.661, 7.343, 11.988], [7.158, 8.476, 11.787], [2.315, 6.006, 11.802], [6.863, 2.955, 7.578], [2.055, 2.389, 6.904], [5.087, 2.087, 9.125], [2.064, 4.772, 14.175], [10.346, 6.828, 7.762], [1.585, 2.335, 8.462], [8.13, 5.674, 8.856], [2.721, 8.229, 13.269], [8.87, 1.296, 10.773], [11.109, 2.625, 14.884], [6.619, 6.899, 5.953], [3.101, 1.958, 11.89], [10.453, 3.931, 10.137], [8.849, 10.331, 11.447], [3.594, 10.123, 8.376], [2.75, 7.057, 6.116], [8.266, 5.086, 11.335], [6.302, 6.781, 10.144], [10.192, 1.316, 9.847], [6.418, 1.572, 5.376], [9.166, 7.465, 5.521], [8.977, 2.553, 11.807], [3.431, 10.082, 6.769], [10.021, 4.987, 6.01], [7.791, 7.989, 6.235], [2.642, 0.963, 6.406], [6.151, 4.342, 5.401], [6.517, 0.387, 7.72], [5.797, 8.017, 11.048], [9.685, 8.275, 12.605], [3.588, 9.837, 10.006], [4.79, 3.402, 10.03], [9.66, 3.036, 7.931], [9.537, 4.069, 11.491], [9.029, 7.041, 8.682], [10.364, 6.546, 6.151], [6.956, 3.012, 5.945], [6.589, 1.735, 8.605], [8.534, 3.008, 5.548], [9.867, 3.431, 6.356], [4.461, 2.818, 11.5], [10.417, 7.483, 16.067], [7.341, 9.453, 5.682], [6.932, 7.569, 24.575], [9.325, 9.318, 22.568], [4.125, 0.568, 24.523], [6.456, 4.095, 19.258], [6.603, 2.319, 22.764], [10.742, 0.565, 23.053], [6.932, 0.569, 24.576], [4.075, 9.319, 22.566], [4.016, 9.339, 20.51], [10.761, 9.35, 19.031], [5.266, 2.307, 18.994], [3.834, 2.288, 20.408], [1.111, 7.371, 19.145], [8.076, 9.318, 24.153], [7.962, 7.667, 20.598], [9.12, 2.311, 20.445], [5.49, 7.568, 23.049], [5.201, 4.067, 20.9], [1.154, 0.78, 18.887], [10.378, 5.73, 19.051], [3.59, 7.278, 15.973], [6.603, 5.818, 22.763], [4.074, 2.32, 22.566], [1.683, 0.565, 24.579], [4.074, 5.822, 22.566], [7.782, 9.197, 18.681], [9.373, 4.069, 24.527], [9.028, 5.812, 20.497], [2.828, 5.816, 24.154], [6.932, 4.069, 24.577], [1.353, 9.317, 22.766], [5.215, 0.599, 20.926], [8.077, 5.818, 24.154], [2.828, 2.316, 24.153], [5.285, 7.517, 20.844], [8.077, 2.317, 24.154], [1.682, 4.066, 24.581], [4.123, 4.068, 24.522], [10.48, 0.644, 20.869], [6.77, 0.499, 17.022], [9.324, 2.319, 22.569], [7.338, 9.106, 16.42], [0.691, 0.44, 13.672], [4.124, 7.569, 24.525], [10.74, 7.566, 23.054], [5.491, 4.069, 23.049], [2.752, 0.324, 20.115], [3.338, 2.395, 15.726], [7.928, 4.008, 20.676], [3.815, 5.825, 20.442], [1.352, 5.816, 22.767], [7.804, 2.391, 18.67], [5.275, 9.35, 18.984], [10.445, 7.543, 20.905], [1.352, 2.317, 22.768], [6.493, 0.564, 19.048], [2.708, 4.061, 20.755], [3.209, 1.352, 13.348], [1.684, 7.566, 24.578], [2.829, 9.315, 24.152], [10.74, 4.066, 23.054], [2.46, 2.432, 18.898], [9.373, 7.569, 24.528], [9.374, 0.567, 24.526], [7.972, 0.552, 20.46], [9.212, 9.352, 20.373], [5.492, 0.57, 23.05], [1.258, 4.071, 19.268], [6.603, 9.319, 22.763], [2.763, 7.775, 20.307], [9.324, 5.82, 22.568], [10.462, 4.021, 20.934], [3.975, 4.9, 16.602], [3.877, 8.55, 14.815], [9.998, 9.638, 13.947], [1.282, 0.728, 16.888], [6.314, 7.579, 17.31], [9.305, 4.024, 16.443], [5.5, 1.128, 14.559], [8.428, 10.035, 14.845], [1.426, 4.296, 17.08], [7.599, 5.854, 19.004], [5.742, 8.99, 14.957], [7.58, 2.38, 14.999], [6.184, 4.197, 10.117], [5.143, 5.745, 18.946], [3.224, 10.144, 15.423], [2.447, 5.743, 18.942], [10.354, 6.14, 15.157], [8.94, 7.919, 16.495], [6.55, 7.531, 19.142], [7.88, 2.914, 16.672], [2.035, 3.226, 11.874], [0.54, 4.387, 15.53], [6.448, 4.016, 17.083], [10.416, 2.382, 18.895], [2.011, 1.303, 15.225]]}, "run_times": ["melt and quench of 2 cells with the learned potential PET-MAD, 64 runs (169 atoms): 2,236 to 5,344 s each on 4 vCPUs (AMD EPYC, Intel Xeon).", "r²SCAN relaxation, 127 runs (169 atoms): 127 to 1,087 s each on 16 vCPUs (AMD EPYC, Intel Xeon).", "HSE06 single point, 4 runs (169 atoms): 777 to 958 s each on 16 vCPUs (Intel Xeon)."]}